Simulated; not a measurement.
{"formula": "GdAs", "space_group": "Fm-3m", "property": "the band gap in LAK, TASK, mTASK or HLE17, semilocal stand-ins for a hybrid", "method": {"name": "a meta-GGA made for gaps, starting from the crystal as relaxed in r²SCAN+rVV10", "program": "VASP 6.6.1", "settings": {"functional": "LAK"}, "run_in": "LAK", "in_general": "Each meta-GGA is self-consistent on the ground state's structure and magnetic order, without spin–orbit coupling. In our tests against measured gaps, mean errors for s–p semiconductors and wide-gap insulators were: TASK +0.1 and −0.5 eV, mTASK +0.4 and +0.5, LAK −0.2 and −2.4, HLE17 −0.3 and −1.7, and r²SCAN −0.6 and −2.5. All were low for oxides with empty d shells, and TASK averaged −0.7 in oxides and fluorides. VASP gives the levels, and our own scripts find the band edges. Any check in GPAW calls Libxc through a wrapper of our own for LAK and HLE17, and makes some of its PAW files afresh.", "caveats": ["In an insulator, potentials of this kind put the f levels of Gd too near the Fermi level. So a real gap that involves them usually comes out too small, and is often missing where the shell holds electrons."]}, "notes": ["In an insulator, potentials of this kind put the f levels of Gd too near the Fermi level. So a real gap that involves them usually comes out too small, and is often missing where the shell holds electrons."], "values": {"band_gap_in_LAK_in_eV": 0, "excess_of_the_least_direct_gap_over_the_band_gap_in_LAK_in_eV": null}, "structure": {"cell": {"a": 5.862}, "sites": [["Gd", "4a", 0, 0, 0], ["As", "4b", 0.5, 0.5, 0.5]], "relaxed_in": "r²SCAN+rVV10", "starting_structure": "a measured one from the Crystallography Open Database"}, "notes_on_the_results": {"notes": ["Band gap in LAK, by VASP, on the structure and in the magnetic order that r²SCAN+rVV10 gave: none, as the valence and conduction bands overlap, by at least 0.36 eV. It keeps the ground state's symmetry and order of moments, so a gapped state with the orbitals or the charges ordered otherwise would be missed.", "Band gap in r²SCAN+rVV10 itself, by our DFT code in the ground state: none, as the valence and conduction bands overlap, by at least 0.48 eV.", "Moments within atomic spheres in LAK: Gd 7.04 μB (r²SCAN+rVV10 has 7.03)."]}, "run_times": {"this_calculation": ["VASP, LAK ground state and band-edge search, including its r²SCAN start (4 atoms, 256 k-points, spin-polarised): 13 min on 16 vCPUs (Intel Xeon)."]}}